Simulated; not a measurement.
{"formula": "Cu9Al4", "space_group": "P-43m", "property": "Bader charges", "method": {"name": "r²SCAN, with Bader's analysis of the density", "program": "our DFT code", "known_error": "In our tests on over 100 crystals, our DFT code's and VASP's mean charges of an element differed by 0.01 e in the median, and by about 0.3 e at most, in perchlorates, where our DFT code's match a calculation with all the electrons."}, "notes": ["Sites are numbered by element in the order of the structure's list, and are given only where an element's atoms differ by 0.05 e or more.", "A Bader charge is not an oxidation state: in a salt it's usually smaller, and in an alloy it also counts how the atoms share the space.", "Our own script averages the atoms' charges, and gives any maximum of the density on a bond between two like atoms of a non-metal or metalloid to those atoms.", "Electrons between the atoms, as in an electride, count as an atom's unless the density has a maximum there."], "structure": {"cell": {"a": 8.624}, "sites": [["Cu", "4e", 0.1051, 0.1051, 0.1051], ["Cu", "4e", 0.3308, 0.3308, 0.3308], ["Cu", "4e", 0.8255, 0.8255, 0.8255], ["Cu", "6f", 0.355, 0, 0], ["Cu", "6g", 0.1443, 0.5, 0.5], ["Cu", "12i", 0.1839, 0.1839, 0.5315], ["Al", "4e", 0.6208, 0.6208, 0.6208], ["Al", "12i", 0.3094, 0.3094, 0.0351]], "relaxed_in": "r²SCAN", "starting_structure": "a calculated one from the Materials Project"}, "values": {"mean_charges_e": {"Cu": -0.71, "Al": 1.59}, "charges_of_unlike_sites_e": {"Cu1": -0.46, "Cu2": -0.98, "Cu3": -0.78, "Cu4": -0.25, "Cu5": -0.9, "Cu6": -0.8}, "mean_basin_volumes_Å3": {"Cu": 14.4, "Al": 7.6}}, "ground_state": {"method": "r²SCAN", "program": "our DFT code", "energy_above_hull_meV_per_atom": 0, "magnetic_order": "none"}, "run_times": {"this_property": ["Our DFT code, r²SCAN single point with Bader charges (52 atoms, 128 k-points): 96 s on 16 vCPUs (AMD EPYC)."]}}